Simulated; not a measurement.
{"formula": "FeAlSi2", "space_group": "Cmcm", "property": "relaxed structure and formation energy", "method": {"name": "r²SCAN", "program": "dft", "known_error": "On alloys and other crystals with few anions or none in our tests, it missed measured formation enthalpies by 0.05 eV per atom and volumes by 1.5% on average. Its competing phases and elements may have used one too. Put on one zero, their energies agreed within 0.13 meV per atom in nine of ten, but about one magnetic run in fifty ended in another state."}, "notes": ["A learned potential took the relaxation's first steps, and DFT finished it. No distortion of lower symmetry was looked for, except any that an order of spins or orbitals brings, so the crystal may be unstable against one.", "The hull is built from a list of measured and predicted phases of these elements, in the same method. Most of those were relaxed by a learned potential and then loosely by DFT, which in a few left the potential's cell as it was.", "In our tests the cohesive energies of 22 transition metals missed by 0.4 eV per atom on average, and a compound carries its elements' errors in proportion.", "The states at the Fermi level are averaged over about 0.1 eV.", "The formation energy is relative to ferromagnetic bcc Fe, fcc Al and diamond Si.", "Our list of phases has no other structure of this formula, so none was compared.", "r²SCAN puts the magnetic metals Cr, Fe and Co too low in energy beside many of their compounds, so one that has been made can seem unstable, most of all where that element is among its competing phases. In our tests, the formation energies of CoSb, Co₂P, Zr₂Co, HfCo₂, FeGe, FeSi and Cr₃Si lay about 0.1 to 0.2 eV per atom above measured ones, but those of Pt's alloys with Cr or Fe (CrPt₃, FePt, FePt₃ and Fe₃Pt) lay about as far below."], "values": {"formation_energy_eV_per_atom": -0.158, "energy_above_hull_meV_per_atom": 66, "cohesive_energy_eV_per_atom": 4.56, "band_gap_eV": 0.0, "states_at_fermi_level_per_eV_per_atom": 0.37, "unenhanced_sommerfeld_coefficient_mJ_per_K2_per_mol_of_atoms": 0.86, "density_g_per_cm3": 4.5, "volume_Å3_per_atom": 12.81, "magnetic_order": "none", "dimensions_of_bonding": 3, "is_polar": false, "nearest_neighbours_Å": {"Fe–Al": 2.35, "Fe–Si": 2.35}, "neighbours": {"Fe": "6 Si (4 at 2.35 and 2 at 2.36 Å) and 3 Al (1 at 2.35 and 2 at 2.51 Å)", "Al": "3 Fe (1 at 2.35 and 2 at 2.51 Å) and 10 Si (4 at 2.80, 2 at 2.82 and 4 at 2.86 Å)", "Si": "3 Fe (2 at 2.35 and 1 at 2.36 Å), 3 Si (1 at 2.52 and 2 at 2.53 Å) and 5 Al (2 at 2.80, 1 at 2.82 and 2 at 2.86 Å)"}, "shortest_distances_of_other_pairs_Å": {"Fe–Fe": 3.49, "Al–Al": 3.49}, "lowest_mixture_of_other_formulas": [{"formula": "FeSi2", "space_group": "Cmce", "share_of_atoms": 0.5, "formation_energy_eV_per_atom": -0.284, "structure_is_from": "the Materials Project"}, {"formula": "Fe3Al9Si", "space_group": "P6_3/mmc", "share_of_atoms": 0.361, "formation_energy_eV_per_atom": -0.227, "structure_is_by_analogy": true}, {"formula": "Si", "share_of_atoms": 0.139}], "energy_above_that_mixture_meV_per_atom": 66}, "structure": {"cell": {"a": 3.487, "b": 8.326, "c": 7.06}, "sites": [["Fe", "4c", 0, 0.2199, 0.25], ["Al", "4c", 0, 0.937, 0.25], ["Si", "8f", 0, 0.3534, 0.5445]], "relaxed_in": "r²SCAN", "before_relaxation": {"source": "a calculated one from the Alexandria database", "space_group": "Cmcm", "cell": {"a": 3.483, "b": 8.424, "c": 7.148}, "sites": [["Fe", "4c", 0, 0.2195, 0.25], ["Al", "4c", 0, 0.9368, 0.25], ["Si", "8f", 0, 0.3555, 0.5427]]}}, "notes_on_the_results": {"notes": ["The relaxed crystal is itself among the listed phases, one from Alexandria.", "No lower state came from starting with parallel or opposed spins."]}, "run_times": {"relaxation_and_ground_state": ["The learned potential PET-OMat, first guess at the structure, which DFT may not use (8 atoms): 8 s on 4 vCPUs (AMD EPYC).", "r²SCAN single point, 14 runs: from 4 s (8 atoms, 576 k-points, light settings) to 3.3 min (32 atoms, 144 k-points, spin-polarised, light settings) on 4 vCPUs, summing to 6.8 min.", "r²SCAN single point, 7 runs (16 atoms, spin-polarised, light settings): from 7 s (200 k-points) to 10 s (144 k-points) on 16 vCPUs, summing to 59 s.", "r²SCAN relaxation (8 atoms, 432 k-points, 6 steps): 16 s on 4 vCPUs (Intel Xeon 6975P-C).", "r²SCAN single point with band energies (8 atoms, 480 k-points, bands at 333 k-points): 16 s on 4 vCPUs (Intel Xeon 6975P-C).", "Together these used 45 vCPU-minutes."]}}